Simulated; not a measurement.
{"formula": "TlPb5Cl11", "space_group": "C2/m", "property": "Bader charges", "method": {"name": "r²SCAN+rVV10, with Bader's analysis of the density", "program": "our DFT code", "known_error": "In our tests on over 100 crystals, our DFT code's and VASP's mean charges of an element differed by 0.01 e in the median, and by about 0.3 e at most, in perchlorates, where our DFT code's match a calculation with all the electrons."}, "notes": ["Sites are numbered by element in the order of the structure's list, and are given only where an element's atoms differ by 0.05 e or more.", "A Bader charge is not an oxidation state: in a salt it's usually smaller, and in an alloy it also counts how the atoms share the space.", "Our own script averages the atoms' charges, and gives any maximum of the density on a bond between two like atoms of a non-metal or metalloid to those atoms.", "The values leave out spin–orbit coupling.", "The remaining notes are on the crystal's structure and ground state.", "Without spin–orbit coupling, the gap in r²SCAN+rVV10 of a halide of Tl or Pb is typically about 10% too narrow.", "With spin–orbit coupling a gap in r²SCAN+rVV10 is usually too narrow, so it needn't be nearer the real one than the gap without."], "values": {"mean_charges_e": {"Tl": 0.8, "Pb": 1.33, "Cl": -0.68}, "charges_of_unlike_sites_e": {"Cl1": -0.72, "Cl2": -0.66, "Cl3": -0.68, "Cl4": -0.67}, "mean_basin_volumes_Å3": {"Tl": 34.3, "Pb": 23.6, "Cl": 30.5}}, "structure": {"cell": {"a": 11.235, "b": 13.002, "c": 7.212, "beta": 109.91}, "sites": [["Tl", "2a", 0, 0, 0], ["Pb", "2b", 0, 0.5, 0], ["Pb", "8j", 0.1836, 0.1791, 0.6971], ["Cl", "2c", 0, 0, 0.5], ["Cl", "4i", 0.3189, 0, 0.613], ["Cl", "8j", 0.0835, 0.228, 0.2788], ["Cl", "8j", 0.1937, 0.376, 0.9053]], "relaxed_in": "r²SCAN+rVV10", "starting_structure": "a calculated one from the Alexandria database"}, "ground_state": {"method": "r²SCAN+rVV10", "program": "our DFT code", "energy_above_hull_meV_per_atom": 97, "magnetic_order": "none"}, "run_times": {"this_property": ["Our DFT code, r²SCAN+rVV10 single point with Bader charges (17 atoms, 80 k-points): 18 s on 16 vCPUs (Intel Xeon)."]}}